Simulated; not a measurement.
{"formula": "Sc3Hf2Al3", "space_group": "Immm", "property": "optical response and colour of a metal", "method": {"name": "r²SCAN", "program": "dft", "known_error": "In our tests on 21 metals, its reflectance near 633 nm missed the measured one by 4 percentage points in the median, but by 19 to 28 in copper, TiN and AuAl₂, and in an earlier test by 38 in VN."}, "notes": ["The spectrum is that of independent particles, without local fields or spin–orbit coupling. The free electrons' damping isn't calculated, but taken as 0.1 eV. The transitions between bands are smeared by 0.1 eV, and their lifetimes, which would smooth peaks and dips, are left out.", "A reflectance is a flat surface's at normal incidence, and the colour is that of its mirror reflection in daylight. They and ε are means over polarisations. The film is free-standing and has that mean ε, and the sunlight is AM1.5G. The sphere is far smaller than the wavelength, and a value for a range is a mean over photon energy.", "The lowest plasmon is taken as the first energy at which ε₁ rises through zero with an ε₂ under 2, or under 5 if that zero is sharp. The strongest peak of energy loss can lie far higher. Over 8 eV ε₁ often grazes zero, so the plasmon can be many eV wide, and another zero could have counted. Its energy hasn't been tested against measurement."], "values": {"unscreened_plasma_energy_of_free_electrons_eV": 3.1, "least_unscreened_plasma_energy_over_polarisations_eV": 1.22, "polarisation_of_plasmon_and_onset": "along b", "lowest_plasmon_eV": 14.99, "interband_onset_eV": null, "reflectance_percent": {"450 nm": 56, "550 nm": 58, "633 nm": 56, "650 nm": 56}, "permittivity_at_633_nm": {"ε1": 2.9, "ε2": 26}, "interband_ε2": {"0.5 eV": 23, "0.75 eV": 27, "1 eV": 34, "1.25 eV": 30, "1.5 eV": 31, "2 eV": 26, "3 eV": 15, "5 eV": 7.3}, "colour_CIELAB": {"L*": 80, "a*": -2, "b*": 1, "C*": 2}, "sunlight_absorbed_by_an_opaque_piece_percent": 43, "daylight_through_a_10_nm_film_percent": 17, "width_of_hyperbolic_range_eV": 0.0, "absorption_of_a_small_sphere_in_water_um2_per_um3": {"400 to 700 nm": 13, "700 to 1350 nm": 3.9}, "mean_interband_ε2_from_800_to_2500_nm": 30}, "structure": {"cell": {"a": 3.337, "b": 4.886, "c": 19.83}, "sites": [["Sc", "2a", 0, 0, 0], ["Sc", "4j", 0.5, 0, 0.3757], ["Hf", "4i", 0, 0, 0.2383], ["Al", "2c", 0.5, 0.5, 0], ["Al", "4j", 0.5, 0, 0.1202]], "relaxed_in": "r²SCAN", "starting_structure": "a calculated one from the Alexandria database"}, "ground_state": {"method": "r²SCAN", "program": "dft", "energy_above_hull_meV_per_atom": 86, "magnetic_order": "none"}, "notes_on_the_results": {"notes": ["The free electrons' plasma energy is 3.10 eV (3.6 along a, 3.8 along b and 1.2 along c). The plasmon is given for light polarised along b, where the crystal conducts best. That polarisation's ε₁ first rises through zero at 0.61 eV, but with an ε₂ of 35 that is too damped to count as a plasmon. The lowest zero that is sharp, or has little loss, is the plasmon at 14.99 eV.", "Up to 8 eV, the mean ε₂ of the transitions between bands has a local peak of 34 at 1.0 eV. For light polarised along b, the ε₂ of the transitions between bands is already over 1 at 0.3 eV, the lowest energy that is looked at, so no onset is given. A clear window, in which it stays under 1 just above the plasmon, is looked for only where the plasmon lies under 5 eV.", "At 633 nm, depending on the polarisation, it reflects 58% along a, 53% along b and 58% along c, a contrast of 4 points by the unrounded values.", "The absorption of a small sphere of it in water has no strong, clear peak between 0.5 and 5 eV, but rises to 68 μm² per μm³ by 5 eV. The sphere's plasmon needs ε₁ near −3.5 and a small ε₂.", "From 2.15 eV to 2.55 eV, ε₁ is negative for one polarisation and positive for another, and that is the widest of several such stretches. But to count as hyperbolic it has to be larger in size than ε₂ in both, and no such range is 0.05 eV wide. Within that stretch it comes nearest at 2.44 eV, where ε is −4.8 + 24i along a, 1.9 + 21i along b and −8.0 + 21i along c."]}, "run_times": {"this_property": ["r²SCAN single point with independent-particle optics (8 atoms, 405 k-points, 121 bands, k·p interpolation between the k-points): 88 s on 4 vCPUs (AMD EPYC)."]}}